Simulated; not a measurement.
{"material": "amorphous SiO₂/largely crystalline HfO₂ with an oxide layer of 50% C and 50% Gd", "family": "dipole layers between amorphous silica and largely crystalline hafnia", "design": {"dopant": "Gd", "codopant": "C", "share": 50}, "added_cations_1e14_per_cm2": {"C": 3.63, "Gd": 3.63}, "method": "Learned potentials made this structure. NEP89 quenched the two films, and PET-MAD relaxed them, and then, with every mass set to 25 u, melted the middle of the stack at 5000 K, held it at 3200 K for 4.5 ps, cooled it to 1400 K in 9 ps and then to 100 K, and relaxed it. r²SCAN in VASP at 420 eV (PAW, Γ point, dipole correction) then relaxed it for up to 12 steps, towards 0.12 eV/Å. Atoms tagged 0 stayed where the potentials put them, and those tagged 2 moved as one body. A threshold shift is the vacuum step of a blank, which is the same stack with a layer of HfO₂, less this stack's. The learned potential is poor for open 4f shells, so it melted Y in place of Gd, and only the DFT relaxation tells the two apart. There Gd is trivalent, with its 4f electrons held in the core, so their levels are left out of the gap. In trials with C alone, no chain of bonds joined the silica to the hafnia in 12 of 16 cells. The shift of such a cell is that of two separate faces with the oxide between them, and not of a bonded gate stack. About half of the carbon was free CO₂. Our DFT code has no PAW file of Eu, Gd or Yb with 4f in the core, so VASP calculated these cells. The undoped ones are our DFT code's.", "check_against_measurements": "This method missed its check: for six elements, differences between mean shifts were 0.32 V off, where 0.25 was allowed and predicting no change gives 0.44. That supports a large change's direction, and not its size. The other quantities are unchecked. No measured shift was compared for C. Measured with Gd alone, in other stacks: about −0.35 V from a cap of unknown dose, though +0.11 V without the gate's silicon overlayer (Caraveo-Frescas et al., Applied Physics Letters, 2012).", "limits": "There is no silicon channel, gate metal or fixed charge, and the layer was put at the interface by hand. The potentials have no explicit long-range electrostatics. PET-MAD's energies favour large dipoles more than r²SCAN's do, so it probably exaggerates differences between layers. The slab's free faces can set its gap. The melt's height is fixed by an assumed volume for each oxide, which the added thickness mostly repeats.", "note": "This is one small glass. Its step scatters from glass to glass by 0.6 to 1.2 V, depending on the layer, so only the mean of many is a prediction. A state's shares are of its weight inside VASP's PAW spheres, and another division would give other shares.", "zero_of_the_shifts": "The blank only adds HfO₂ to HfO₂, which should shift nothing, yet its vacuum step lies 0.26 ± 0.05 V from that of the stack with no layer, for an unknown cause. So the zero of these shifts is unsure by about that much, and those from the blank were mostly more negative than the measured ones.", "threshold_shift_of_all_cells_V": {"mean": -0.53, "standard_error": 0.09, "cells": 125, "mean_from_the_stack_with_no_layer": -0.276}, "r2SCAN": {"vacuum_step_hafnia_less_silica_eV": -1.887, "slab_gap_eV": 4.27, "highest_filled_state_shares": {"Si": 0.0, "O": 0.95, "Hf": 0.01, "C": 0.0, "Gd": 0.04}, "lowest_empty_state_shares": {"Si": 0.0, "O": 0.15, "Hf": 0.85, "C": 0.0, "Gd": 0.0}, "threshold_shift_V": -0.418, "largest_force_left_eV_per_angstrom": 0.406, "dopants": {"C": {"effective_coordination_number": 2.45, "oxygen_bond_angstrom": 1.225, "share_of_its_oxygens_on_Si": 0.3, "share_of_its_oxygens_on_Hf": 0.1}, "Gd": {"effective_coordination_number": 5.36, "oxygen_bond_angstrom": 2.298, "share_of_its_oxygens_on_Si": 0.32, "share_of_its_oxygens_on_Hf": 0.68}}, "Si_O_Si_bridges": 42, "oxygens_on_one_Si": 12, "O_O_bonds": 0}, "structure_from_the_learned_potentials": {"cell_angstrom": [10.5, 10.5, 30.0], "elements": "Si O Si Si Si O O Si O O Si O O O O O Si O Si O O O O Si O Si Si O O O O Si O O O Si Si Si O O O Si Si Si Si O Si O O O O O O Si O O Si O O O O O O O O O Si O O Si O O Hf Hf O O O O Hf O Hf O O O O O O O Hf O O O O Hf Hf O O O Hf Hf O O Hf Hf O O O Hf O O O O O O O Hf Hf O Hf O O O O O O O O Hf O Hf O Hf Hf O O Hf O Hf O Hf O Hf Hf O C C O O O Gd O O C O O O O O Gd Gd O O O C Gd O", "tags": "0001010000011000011101010110001101000011101101101010110000110100111010112122212111221112112122221221222122112211222122111122111212112112212211111111111111111111111111", "positions_angstrom": [[4.517, 4.554, 6.306], [3.075, 4.313, 6.999], [4.161, 9.939, 6.323], [7.917, 7.316, 11.892], [8.043, 7.101, 6.389], [4.032, 0.717, 10.404], [4.951, 3.144, 5.65], [3.866, 0.668, 8.804], [1.1, 3.578, 8.666], [8.564, 9.489, 8.755], [5.426, 1.963, 6.667], [9.521, 0.445, 10.883], [10.189, 2.17, 12.892], [9.339, 2.092, 8.394], [1.422, 2.11, 6.559], [8.844, 5.83, 5.792], [1.598, 0.598, 7.14], [2.781, 9.798, 12.245], [2.986, 0.834, 11.691], [7.903, 8.73, 11.104], [9.036, 8.365, 6.451], [3.986, 5.571, 11.578], [6.899, 2.22, 7.232], [9.446, 3.547, 16.772], [2.257, 0.732, 8.618], [5.172, 6.619, 11.256], [9.131, 9.481, 10.301], [7.51, 6.721, 7.886], [4.508, 1.939, 8.021], [8.569, 0.456, 6.498], [2.029, 7.551, 15.807], [0.081, 7.152, 11.445], [5.689, 4.797, 7.413], [2.183, 4.561, 13.244], [2.621, 10.382, 6.104], [6.006, 6.187, 8.185], [9.541, 4.578, 6.508], [8.461, 1.982, 7.013], [4.705, 8.104, 11.76], [5.638, 6.303, 9.739], [10.451, 8.492, 10.532], [9.264, 9.726, 7.287], [2.534, 5.794, 12.333], [3.447, 8.282, 15.841], [1.624, 3.633, 7.113], [1.502, 1.338, 11.196], [10.448, 1.729, 11.376], [5.227, 0.574, 5.852], [6.595, 6.449, 12.045], [0.638, 4.596, 6.249], [1.333, 6.19, 11.226], [5.017, 7.252, 7.464], [0.072, 7.6, 13.102], [3.569, 8.549, 12.877], [9.304, 4.631, 8.141], [4.519, 5.859, 5.315], [5.155, 7.275, 5.838], [0.322, 10.137, 7.332], [3.606, 5.347, 17.353], [2.684, 7.222, 13.088], [6.736, 7.377, 5.454], [4.252, 5.063, 15.236], [4.384, 8.617, 5.417], [4.37, 9.854, 7.963], [7.905, 3.746, 17.267], [9.97, 3.104, 10.594], [10.348, 2.089, 14.483], [8.979, 3.137, 5.991], [3.993, 8.92, 14.423], [10.008, 3.449, 9.026], [3.59, 1.761, 12.827], [9.14, 6.397, 11.336], [3.713, 2.892, 23.165], [1.835, 6.549, 20.507], [8.956, 1.481, 22.679], [3.715, 1.52, 24.639], [1.966, 4.01, 22.862], [1.711, 7.723, 18.881], [0.214, 2.895, 23.16], [0.207, 0.181, 20.854], [5.406, 1.21, 20.513], [8.989, 3.015, 19.486], [5.462, 1.481, 22.679], [3.711, 6.779, 24.61], [5.184, 4.89, 19.484], [0.254, 7.954, 21.029], [7.214, 0.208, 20.609], [1.968, 9.266, 22.851], [5.605, 6.584, 20.445], [7.053, 2.703, 21.009], [7.214, 4.34, 24.683], [0.424, 2.682, 21.059], [3.71, 4.337, 24.685], [0.217, 8.15, 23.131], [5.462, 5.488, 24.249], [8.962, 4.007, 22.868], [9.123, 0.099, 18.925], [3.72, 9.576, 24.669], [8.966, 0.225, 24.257], [0.227, 9.318, 19.346], [5.462, 4.008, 22.873], [0.216, 4.34, 24.678], [7.216, 8.146, 23.135], [3.738, 3.615, 18.583], [0.213, 6.78, 24.603], [5.459, 6.735, 22.657], [3.707, 2.554, 20.916], [8.959, 6.776, 20.54], [5.471, 9.264, 22.854], [1.966, 6.739, 22.653], [3.694, 10.422, 20.843], [5.356, 7.814, 18.953], [7.211, 1.522, 24.64], [0.218, 9.577, 24.669], [0.216, 1.521, 24.63], [8.911, 1.316, 20.596], [3.718, 8.147, 23.132], [7.211, 6.78, 24.611], [7.062, 3.751, 19.164], [3.667, 7.547, 20.855], [3.477, 2.624, 16.796], [10.493, 5.456, 20.385], [8.958, 6.736, 22.653], [7.22, 9.577, 24.674], [10.148, 2.127, 17.318], [7.504, 5.518, 20.056], [9.265, 7.85, 18.881], [1.965, 5.488, 24.241], [0.227, 9.47, 17.172], [7.211, 2.894, 23.166], [1.99, 10.364, 18.999], [9.217, 0.223, 16.794], [8.963, 5.488, 24.244], [5.235, 10.406, 18.911], [7.219, 7.878, 20.983], [5.469, 0.226, 24.258], [1.97, 1.483, 22.677], [0.422, 3.77, 19.332], [8.966, 9.265, 22.852], [1.969, 0.226, 24.255], [8.354, 7.737, 13.454], [2.066, 1.214, 20.628], [3.755, 9.136, 19.141], [4.506, 7.04, 16.235], [9.559, 7.579, 13.925], [6.088, 1.373, 13.808], [9.676, 3.452, 15.157], [5.486, 2.49, 18.86], [1.399, 1.924, 15.001], [7.122, 9.25, 18.829], [1.957, 2.41, 18.883], [2.29, 4.836, 19.59], [7.118, 6.487, 16.031], [9.5, 0.793, 14.934], [7.368, 6.852, 17.108], [7.531, 9.876, 16.847], [5.737, 2.261, 14.485], [3.459, 9.439, 16.999], [0.412, 7.137, 16.989], [2.068, 1.033, 16.996], [9.7, 7.434, 15.142], [6.466, 0.499, 13.163], [10.382, 4.745, 17.478], [4.099, 5.759, 16.249], [3.257, 3.127, 14.433], [6.896, 6.094, 14.974]]}, "structure_after_r2SCAN": {"cell_angstrom": [10.5, 10.5, 30.0], "elements": "Si O Si Si Si O O Si O O Si O O O O O Si O Si O O O O Si O Si Si O O O O Si O O O Si Si Si O O O Si Si Si Si O Si O O O O O O Si O O Si O O O O O O O O O Si O O Si O O Hf Hf O O O O Hf O Hf O O O O O O O Hf O O O O Hf Hf O O O Hf Hf O O Hf Hf O O O Hf O O O O O O O Hf Hf O Hf O O O O O O O O Hf O Hf O Hf Hf O O Hf O Hf O Hf O Hf Hf O C C O O O Gd O O C O O O O O Gd Gd O O O C Gd O", "tags": "0001010000011000011101010110001101000011101101101010110000110100111010112122212111221112112122221221222122112211222122111122111212112112212211111111111111111111111111", "positions_angstrom": [[4.517, 4.554, 6.306], [3.075, 4.313, 6.999], [4.161, 9.939, 6.323], [7.876, 7.292, 11.915], [8.043, 7.101, 6.389], [4.051, 0.686, 10.394], [4.951, 3.144, 5.65], [3.866, 0.668, 8.804], [1.1, 3.578, 8.666], [8.564, 9.489, 8.755], [5.426, 1.963, 6.667], [9.594, 0.405, 10.857], [10.205, 2.075, 12.883], [9.339, 2.092, 8.394], [1.422, 2.11, 6.559], [8.844, 5.83, 5.792], [1.598, 0.598, 7.14], [2.761, 9.822, 12.264], [3.024, 0.834, 11.678], [7.942, 8.736, 11.173], [9.036, 8.365, 6.451], [3.937, 5.556, 11.541], [6.899, 2.22, 7.232], [9.593, 3.28, 16.794], [2.257, 0.732, 8.618], [5.123, 6.608, 11.226], [9.143, 9.457, 10.292], [7.51, 6.721, 7.886], [4.508, 1.939, 8.021], [8.569, 0.456, 6.498], [2.276, 7.251, 15.8], [0.027, 7.097, 11.379], [5.689, 4.797, 7.413], [2.161, 4.548, 13.232], [2.621, 10.382, 6.104], [6.006, 6.187, 8.185], [9.541, 4.578, 6.508], [8.461, 1.982, 7.013], [4.625, 8.099, 11.67], [5.641, 6.279, 9.735], [10.437, 8.421, 10.444], [9.264, 9.726, 7.287], [2.483, 5.771, 12.294], [3.634, 8.1, 15.784], [1.624, 3.633, 7.113], [1.559, 1.387, 11.192], [10.484, 1.707, 11.353], [5.227, 0.574, 5.852], [6.518, 6.484, 12.07], [0.638, 4.596, 6.249], [1.271, 6.119, 11.189], [5.017, 7.252, 7.464], [0.022, 7.599, 13.013], [3.53, 8.528, 12.824], [9.304, 4.631, 8.141], [4.519, 5.859, 5.315], [5.155, 7.275, 5.838], [0.322, 10.137, 7.332], [4.135, 5.183, 17.315], [2.616, 7.219, 13.015], [6.736, 7.377, 5.454], [4.488, 4.962, 15.116], [4.384, 8.617, 5.417], [4.37, 9.854, 7.963], [8.057, 3.472, 17.292], [9.981, 3.085, 10.594], [10.457, 1.913, 14.454], [8.979, 3.137, 5.991], [4.035, 8.824, 14.36], [10.008, 3.449, 9.026], [3.717, 1.75, 12.775], [9.07, 6.366, 11.298], [3.92, 2.606, 23.103], [2.044, 6.33, 20.452], [9.163, 1.195, 22.617], [3.922, 1.233, 24.577], [2.173, 3.723, 22.8], [1.927, 7.511, 18.849], [0.421, 2.609, 23.098], [0.407, -0.067, 20.806], [5.588, 0.96, 20.451], [9.202, 2.774, 19.466], [5.669, 1.195, 22.617], [3.918, 6.493, 24.548], [5.375, 4.626, 19.57], [0.461, 7.709, 20.975], [7.406, -0.014, 20.529], [2.175, 8.98, 22.789], [5.813, 6.352, 20.409], [7.26, 2.448, 20.964], [7.421, 4.054, 24.621], [0.636, 2.426, 21.008], [3.917, 4.051, 24.623], [0.424, 7.863, 23.069], [5.669, 5.201, 24.187], [9.169, 3.72, 22.806], [9.344, -0.141, 18.865], [3.926, 9.289, 24.607], [9.174, -0.061, 24.195], [0.44, 9.081, 19.301], [5.668, 3.721, 22.811], [0.423, 4.054, 24.616], [7.423, 7.86, 23.073], [3.949, 3.445, 18.528], [0.42, 6.493, 24.541], [5.666, 6.448, 22.595], [3.9, 2.294, 20.906], [9.172, 6.521, 20.489], [5.678, 8.978, 22.792], [2.173, 6.453, 22.591], [3.892, 10.173, 20.778], [5.531, 7.565, 18.916], [7.418, 1.235, 24.578], [0.425, 9.291, 24.607], [0.423, 1.234, 24.568], [9.118, 1.059, 20.534], [3.925, 7.861, 23.07], [7.418, 6.494, 24.549], [7.242, 3.504, 19.177], [3.868, 7.302, 20.823], [3.597, 2.536, 16.741], [10.718, 5.217, 20.366], [9.165, 6.45, 22.592], [7.427, 9.29, 24.612], [10.324, 1.853, 17.272], [7.716, 5.31, 19.932], [9.492, 7.593, 18.84], [2.172, 5.201, 24.18], [0.437, 9.211, 17.13], [7.418, 2.607, 23.104], [2.178, 10.143, 18.961], [9.433, -0.052, 16.743], [9.17, 5.201, 24.182], [5.416, 10.174, 18.845], [7.44, 7.614, 20.939], [5.676, -0.061, 24.196], [2.176, 1.197, 22.615], [0.635, 3.546, 19.321], [9.173, 8.978, 22.79], [2.176, -0.061, 24.193], [8.324, 7.57, 13.512], [2.267, 0.974, 20.576], [3.944, 8.904, 19.081], [4.797, 6.935, 16.105], [9.568, 7.504, 13.904], [6.171, 1.308, 13.887], [9.769, 3.238, 15.177], [5.646, 2.271, 18.826], [1.522, 1.801, 14.936], [7.318, 8.99, 18.768], [2.174, 2.206, 18.858], [2.483, 4.659, 19.452], [7.497, 5.891, 15.984], [9.692, 0.563, 14.898], [7.646, 6.43, 17.02], [7.758, 9.606, 16.772], [5.796, 2.177, 14.587], [3.627, 9.231, 16.964], [0.568, 6.889, 16.924], [2.24, 0.86, 16.937], [9.813, 7.361, 15.11], [6.576, 0.451, 13.218], [10.546, 4.466, 17.486], [4.445, 5.635, 16.16], [3.32, 3.107, 14.385], [7.371, 5.341, 14.966]]}, "run_times": ["melt and quench of 2 cells with the learned potential PET-MAD, 64 runs (166 atoms): 3,452 to 7,091 s each on 4 vCPUs (AMD EPYC).", "r²SCAN relaxation in VASP, 126 runs (166 atoms): 1,033 to 8,499 s each on 16 vCPUs (AMD EPYC, Intel Xeon).", "HSE06 single point in VASP, 4 runs (166 atoms): 1,476 to 3,916 s each on 16 vCPUs (AMD EPYC)."]}